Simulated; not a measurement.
{"property": "formation energy of a set of charged defects, by several methods", "host": "SrO", "host_structure": "rock-salt", "defect": "Schottky pair", "definition": "The energy to make a vacancy of Sr and one of O, whose ions go to extend the crystal, with the defects far apart and fully charged.", "in_every_method": "The structures are r²SCAN's, in fixed supercells on the host's r²SCAN lattice, and the other methods' values are at those. A method shares the doubts of those that it builds on. There is no zero-point, thermal or spin–orbit term, and the two functionals have no added dispersion term. The supercells have no spin polarisation.", "check_against_measurements": "The measured energies were of five alkali halides and three fluorite-type fluorides, and are themselves unsure by 0.1 to 0.3 eV. None was of doubly charged defects, for which the error from the cell's size is likely to be several times as large.", "methods": [{"method": "r²SCAN", "program": "dft", "how": "Plane-wave PAW DFT at 520 eV, in 216 sites. The structures were relaxed with Γ alone, and the value is from single points with one mean-value k-point. It includes 0.62 eV for the periodic images, as point charges in r²SCAN's static permittivity of 17.0.", "known_error": "It missed 8 measured pair energies of halides by 0.20 eV on average (at worst 0.31 too low).", "formation_energy_eV": 5.03}, {"method": "HSE06", "program": "dft", "how": "r²SCAN's value, plus the change from r²SCAN to HSE06 in self-consistent single points, in 64 sites at 520 eV with one mean-value k-point.", "known_error": "It missed 8 measured pair energies of halides by 0.32 eV on average (at worst 0.52 too low).", "formation_energy_eV": 4.81}, {"method": "RPA+ on r²SCAN's orbitals", "program": "dft", "how": "r²SCAN's value, plus the change from r²SCAN to exact exchange with random-phase correlation and a local short-range correction, evaluated once on r²SCAN's orbitals. That is for the whole cell of 64 sites at 500 eV, without the cores' correlation, at the one k-point (½, ½, 0).", "known_error": "It missed 8 measured pair energies of halides by 0.12 eV on average (at worst 0.31 too high).", "formation_energy_eV": 5.41, "each_run_with_its_scf": ["18.5 minutes on 32 vCPUs, with 17 GiB", "9.9 minutes on 32 vCPUs, with 14 GiB", "10.1 minutes on 32 vCPUs, with 17 GiB"]}, {"method": "RPA+ on HSE06's orbitals", "program": "dft", "how": "HSE06's value, plus the change from HSE06 to exact exchange with random-phase correlation and a local short-range correction, evaluated once on HSE06's orbitals. That is for the whole cell of 64 sites at 500 eV, without the cores' correlation, at the one k-point (½, ½, 0).", "known_error": "It missed 8 measured pair energies of halides by 0.12 eV on average (at worst 0.31 too high).", "formation_energy_eV": 5.4, "each_run_with_its_scf": ["15.0 minutes on 32 vCPUs, with 20 GiB", "13.3 minutes on 32 vCPUs, with 17 GiB", "13.5 minutes on 32 vCPUs, with 19 GiB"]}, {"method": "CCSD(T) embedded in RPA+", "program": "dft", "how": "The value in RPA+ on HSE06's orbitals, plus the change when coupled cluster with singles, doubles and perturbative triples replaces it for 56 electrons on and around 1 Sr and 6 O, and in turn for 56 electrons on and around 1 O and 6 Sr in the perfect crystal, and for the same region with its defect, in the same cell and at the same k-point. It keeps about 8 to 11 virtual natural orbitals for each occupied one, with an MP2 correction for more. The rest of the crystal stays in RPA+. The change for the ions that go to extend the crystal is from its whole cubic cell at (½, ½, ½).", "known_error": "It missed 8 measured pair energies of halides by 0.26 eV on average (at worst 0.57 too low). That is further than RPA+ or r²SCAN, partly from its few virtual orbitals: 18 for each occupied one raised NaCl's by 0.27 eV, though 20 hardly moved LiF's.", "doubts": ["Some of these results are doubtful; see the notes after them."], "formation_energy_eV": 5.17, "each_run_with_its_scf_and_rpa": ["34.6 minutes on 32 vCPUs, with 36 GiB", "29.6 minutes on 32 vCPUs, with 30 GiB", "81.3 minutes on 32 vCPUs, with 30 GiB", "28.4 minutes on 32 vCPUs, with 26 GiB", "0.2 minutes on 32 vCPUs, with 4 GiB", "8.8 minutes on 32 vCPUs, with 41 GiB"], "notes_on_the_results": {"doubts": ["The program warned of coarse_exchange_mesh, as given below."]}}], "warnings_in_those_runs": {"correlation_precision": "With these settings, the correlated method runs partly below double precision.", "coarse_exchange_mesh": "The k-mesh's supercell is only 5.2 Å across, which is too little for exact exchange."}, "structures": {"about": "r²SCAN's places in the smaller cell, in Å, of the atoms near the change, in the perfect crystal and then with each defect. A star marks CCSD(T)'s region.", "unit_cell_ang": [[5.16, 0.0, 0.0], [0.0, 5.16, 0.0], [0.0, 0.0, 5.16]], "supercell_ang": [[10.321, 0.0, 0.0], [0.0, 10.321, 0.0], [0.0, 0.0, 10.321]], "atoms": [["Sr* 0.00 0.00 0.00 → absent", "O* 2.58 0.00 0.00 → 2.76 0.00 0.00", "O* 0.00 0.00 2.58 → 0.00 0.00 2.76", "O* 0.00 2.58 0.00 → 0.00 2.76 0.00", "O* 0.00 0.00 -2.58 → 0.00 0.00 -2.76", "O* 0.00 -2.58 0.00 → 0.00 -2.76 0.00", "O* -2.58 0.00 0.00 → -2.76 0.00 0.00"], ["O* 0.00 0.00 0.00 → absent", "Sr* -2.58 0.00 0.00 → -2.78 0.00 0.00", "Sr* 0.00 0.00 2.58 → 0.00 0.00 2.78", "Sr* 0.00 2.58 0.00 → 0.00 2.78 0.00", "Sr* 0.00 0.00 -2.58 → 0.00 0.00 -2.78", "Sr* 0.00 -2.58 0.00 → 0.00 -2.78 0.00", "Sr* 2.58 0.00 0.00 → 2.78 0.00 0.00"]]}, "run_times": ["r²SCAN relaxation of the crystal, in the DFT code (8 atoms): 11 s on 16 vCPUs (AMD EPYC).", "r²SCAN relaxation, in the DFT code, 4 runs (63 to 215 atoms): 14 to 57 s each on 16 vCPUs (AMD EPYC).", "r²SCAN single point, in the DFT code, 6 runs (63 to 216 atoms): 9 to 74 s each on 16 vCPUs (AMD EPYC).", "HSE06 single point, in the DFT code, 3 runs (63 to 64 atoms): 38 to 42 s each on 16 vCPUs (AMD EPYC).", "RPA+ single point, in the DFT code, 2 runs (64 atoms): 900 to 1,109 s each on 32 vCPUs (Intel Xeon).", "RPA+ single point on r²SCAN's orbitals, in the DFT code, 2 runs (63 atoms): 597 to 607 s each on 32 vCPUs (AMD EPYC).", "RPA+ single point on HSE06's orbitals, in the DFT code, 3 runs (8 to 63 atoms): 12 to 813 s each on 32 vCPUs (AMD EPYC).", "CCSD(T) within RPA+ single point on HSE06's orbitals, in the DFT code, 4 runs (8 to 64 atoms): 528 to 2,078 s each on 32 vCPUs (AMD EPYC).", "CCSD(T) within RPA+ single point, in the DFT code (64 atoms): 4,884 s on 32 vCPUs (Intel Xeon)."]}